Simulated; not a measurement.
{"formula": "Zn3Ga2Se6", "space_group": "R3", "property": "phonon spectrum", "method": {"name": "harmonic phonons by finite displacements in r²SCAN", "program": "The DFT code for the forces and phonopy 4.13 for the interpolation, with our own scripts for the force constants and sums", "known_error": "In our tests of r²SCAN on insulators without moments, the highest optical frequency at Γ, without any longitudinal shift, was typically 1.3% from the measured one (91 crystals) and the entropy at 298 K 1.2% (62), with nine in ten within about 6 and 4%, but one soft polar mode was 30% too low."}, "notes": ["The force constants are from frozen waves at 4 distinct wavevectors, on a superlattice that is at least 13 Å across.", "The LO–TO splitting is from Born charges and ε∞ found by perturbation theory with r²SCAN.", "The optical frequencies at Γ are without the shift of the longitudinal modes.", "The sums over the modes are given whether or not the crystal survives to each temperature, and leave out anharmonicity and thermal expansion.", "An instability between the calculated wavevectors could be missed, as could a weak one to a uniform strain.", "The Debye temperature is that of a Debye spectrum with the same mean frequency, and can lie far from the usual one, which rests on the sound waves.", "The dispersion's lines are in the reciprocal axes of the conventional cell, and run from Γ up to the wave that doubles the primitive cell. A point with * is interpolated, which is least sure for the lowest branches, and can make a real mode imaginary. At ζ = 0 the longitudinal modes have their shift for that direction.", "Wavevectors q are in the reciprocal axes of the conventional cell.", "The remaining notes are on the crystal's structure and ground state.", "The gap in r²SCAN is typically 20 to 30% too narrow, by our tests."], "values": {"has_imaginary_modes": false, "highest_frequency_cm-1": 271, "optical_frequencies_at_gamma_cm-1": [55, 55, 72, 72, 76, 81, 92, 92, 111, 111, 126, 161, 174, 174, 180, 187, 187, 197, 202, 202, 203, 228, 234, 236, 236, 238, 242, 242, 249, 249], "highest_longitudinal_frequency_at_gamma_cm-1": 271, "frequencies_at_zone_boundary_cm-1": {"q = (0, 0, 3/2)": [43, 43, 47, 47, 78, 79, 79, 91, 91, 94, 100, 110, 110, 127, 140, 156, 167, 167, 185, 185, 197, 207, 207, 212, 233, 236, 236, 243, 243, 245, 248, 248, 259], "q = (1/2, 0, 1/2)": [48, 52, 59, 64, 67, 69, 75, 77, 81, 85, 94, 99, 102, 127, 147, 169, 174, 178, 186, 191, 194, 198, 201, 213, 229, 230, 236, 242, 243, 245, 254, 257, 264], "q = (0, 1/2, 1)": [50, 58, 59, 62, 69, 73, 79, 83, 84, 89, 93, 102, 104, 134, 143, 161, 167, 177, 183, 184, 194, 198, 206, 213, 232, 232, 236, 243, 244, 245, 252, 254, 264]}, "dispersion_cm-1": {"(ζ, 0, 0)": {"ζ = 0": [0, 0, 0, 55, 56, 72, 73, 76, 81, 92, 93, 111, 112, 126, 161, 174, 176, 180, 187, 193, 197, 202, 203, 204, 228, 234, 236, 239, 241, 242, 246, 249, 271], "ζ = 3/4*": [46, 52, 58, 65, 68, 73, 76, 81, 85, 86, 98, 100, 106, 125, 149, 161, 168, 178, 183, 188, 195, 203, 206, 211, 231, 234, 237, 242, 243, 246, 249, 251, 262], "ζ = 3/2": [50, 58, 59, 62, 69, 73, 79, 83, 84, 89, 93, 102, 104, 134, 143, 161, 167, 177, 183, 184, 194, 198, 206, 213, 232, 232, 236, 243, 244, 245, 252, 254, 264]}, "(ζ, ζ, 0)": {"ζ = 0": [0, 0, 0, 55, 56, 72, 73, 76, 81, 92, 93, 111, 112, 126, 161, 174, 176, 180, 187, 193, 197, 202, 203, 204, 228, 234, 236, 239, 241, 242, 246, 249, 271], "ζ = 1/3*": [53, 56, 62, 64, 66, 68, 75, 78, 81, 85, 92, 101, 106, 139, 144, 160, 172, 179, 184, 186, 192, 198, 206, 212, 230, 232, 238, 243, 244, 247, 252, 259, 261], "ζ = 1/2": [50, 58, 59, 62, 69, 73, 79, 83, 84, 89, 93, 102, 104, 134, 143, 161, 167, 177, 183, 184, 194, 198, 206, 213, 232, 232, 236, 243, 244, 245, 252, 254, 264]}, "(0, 0, ζ)": {"ζ = 0": [0, 0, 0, 55, 55, 72, 72, 77, 81, 92, 92, 111, 111, 127, 163, 174, 174, 184, 187, 187, 202, 202, 202, 204, 228, 236, 236, 238, 242, 242, 249, 249, 264], "ζ = 3/4*": [25, 26, 53, 54, 57, 69, 75, 83, 87, 96, 97, 108, 113, 123, 158, 164, 167, 179, 184, 186, 199, 202, 206, 209, 231, 236, 236, 242, 242, 243, 247, 250, 262], "ζ = 3/2": [43, 43, 47, 47, 78, 79, 79, 91, 91, 94, 100, 110, 110, 127, 140, 156, 167, 167, 185, 185, 197, 207, 207, 212, 233, 236, 236, 243, 243, 245, 248, 248, 259]}}, "density_of_states": {"bin_width_cm-1": 20, "percent_of_modes": [0, 1, 7, 15, 11, 5, 3, 4, 8, 11, 8, 9, 15, 3]}, "mean_frequency_cm-1": 156, "mean_frequency_by_element_cm-1": {"Zn": 145, "Ga": 175, "Se": 155}, "debye_temperature_of_the_mean_frequency_K": 299, "widest_gap_cm-1": 15, "branch_groups": [{"branches": 13, "range_cm-1": [0, 113], "kinetic_energy_percent": {"Se": 51, "Zn": 31, "Ga": 17}}, {"branches": 11, "range_cm-1": [122, 213], "kinetic_energy_percent": {"Se": 67, "Zn": 29}}, {"branches": 9, "range_cm-1": [228, 271], "kinetic_energy_percent": {"Se": 45, "Ga": 36, "Zn": 19}}], "zero_point_energy_meV_per_atom": 29.0, "vibrational_free_energy_meV_per_atom": {"50 K": 28, "100 K": 24, "200 K": 2, "298 K": -30, "600 K": -173, "1000 K": -421}, "vibrational_entropy_J_per_K_mol_atoms": {"50 K": 4.8, "100 K": 13.4, "200 K": 27.0, "298 K": 36.1, "600 K": 53.1, "1000 K": 65.7}, "isochoric_heat_capacity_J_per_K_mol_atoms": {"50 K": 8.4, "100 K": 16.5, "200 K": 22.1, "298 K": 23.6, "600 K": 24.6, "1000 K": 24.8}, "isochoric_specific_heat_at_298_K_J_per_g_K": 0.321, "mean_on_site_force_constant_N_per_m": {"Zn": 100, "Ga": 152, "Se": 134}, "rms_displacement_along_one_axis_at_298_K_Å": {"Zn": 0.116, "Ga": 0.104, "Se": 0.101}, "rms_displacement_along_one_axis_at_0_K_Å": {"Zn": 0.049, "Ga": 0.044, "Se": 0.043}, "rms_displacement_by_axis_at_298_K_Å": {"Zn": {"c": 0.119, "perpendicular to c": 0.115}, "Ga": {"c": 0.102, "perpendicular to c": 0.105}, "Se": {"c": 0.101, "perpendicular to c": 0.102}}}, "structure": {"cell": {"a": 6.867, "c": 19.353}, "sites": [["Zn", "9b", 0.0062, 0.315, 0], ["Ga", "3a", 0, 0, 0.1646], ["Ga", "3a", 0, 0, 0.5009], ["Se", "3a", 0, 0, 0.2908], ["Se", "3a", 0, 0, 0.6273], ["Se", "3a", 0, 0, 0.9475], ["Se", "9b", 0.0045, 0.3365, 0.4604]], "relaxed_in": "r²SCAN", "starting_structure": "a calculated one, made by putting other elements into a structure from the Materials Project or the Crystallography Open Database and relaxing it with the learned potential PET-OMat"}, "ground_state": {"method": "r²SCAN", "program": "dft", "energy_above_hull_meV_per_atom": 23, "magnetic_order": "none"}, "notes_on_the_results": {"notes": ["The zone's boundary is listed only where a wave doubles the cell. The softest mode there has 52% of its kinetic energy on Se and 47% on Zn, and moves the atoms mostly perpendicular to c."]}, "run_times": {"this_property": ["r²SCAN single point (11 atoms, 128 k-points): 17 s on 4 vCPUs (AMD EPYC).", "r²SCAN single point, 99 runs: from 11 s (11 atoms, 128 k-points) to 56 s (22 atoms, 64 k-points) on 16 vCPUs, summing to 50 min.", "r²SCAN DFPT permittivity and Born charges with their ground state (11 atoms, 4×4×4 k-mesh, further k-points of its own for the field's response): 52 s on 16 vCPUs (AMD EPYC).", "phonopy, phonon spectrum and thermal properties from given force constants (11 atoms): 4 s on 4 vCPUs (AMD EPYC).", "phonopy, phonon density of states from given force constants (11 atoms): 2 s on 4 vCPUs (AMD EPYC).", "phonopy, phonon dispersion from given force constants (11 atoms): 2 s on 4 vCPUs (AMD EPYC).", "Together these used 13 vCPU-hours."]}}